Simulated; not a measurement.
{"formula": "CaAu2Si2", "space_group": "I4/mmm", "property": "surface energy and work function", "of": {"face": "(1 0 3)", "termination": "Au, with Si at 0.25 Å beneath it as cut"}, "method": {"name": "r²SCAN on a slab", "program": "dft", "known_error": "In our r²SCAN tests, work functions were 0.2 eV too low on average and up to 0.7 (37 faces of 16 crystals), and five elements' mean surface energies within 21% of measurement; compounds' are untested."}, "notes": ["The surface stress is rough: in our test on one face of a metal, it went from 0.8 to 1.9 N/m with the mesh and the thickness.", "The slab is bare and stoichiometric. A learned potential (PET-OMat) chose its cut and starting positions, from which r²SCAN relaxed it. A reconstruction may have been missed, and no other thickness was tried.", "The values leave out spin–orbit coupling."], "caution": "Some of these results are doubtful; see the notes after them.", "values": {"surface_energy_J_per_m2": 0.82, "work_function_eV": 4.22, "tensile_surface_stress_averaged_over_directions_N_per_m": 0.3, "outer_atoms_move_out_from_slab_middle_A": {"Au": -0.32}}, "structure": {"cell": {"a": 4.329, "c": 10.056}, "sites": [["Ca", "2a", 0, 0, 0], ["Au", "4d", 0, 0.5, 0.25], ["Si", "4e", 0, 0, 0.3851]], "relaxed_in": "r²SCAN", "starting_structure": "a calculated one from the Materials Project", "slab": {"atoms": 30, "thickness_A": 15.9, "surface_cell": {"a": 4.33, "b": 8.49, "gamma": 104.8}}}, "ground_state": {"method": "r²SCAN", "program": "dft", "energy_above_hull_meV_per_atom": 0, "magnetic_order": "none"}, "notes_on_the_results": {"notes": ["Relaxing moves Au atoms by up to 1.2 Å, so the values are of a face that has rearranged, and may no longer end as it was cut.", "The cut breaks 16.9 Ca–Au (3.32 Å), 11.2 Ca–Si (3.27 Å), 5.6 Au–Au (3.06 Å), 5.6 Au–Si (2.56 Å) and 2.8 Si–Si (2.31 Å) bonds per nm², for the two new faces together."]}, "run_times": {"this_property": ["The learned potential PET-OMat, first guess at the structure, which DFT may not use (5 atoms): 10 s on 4 vCPUs (AMD EPYC).", "The learned potential PET-OMat, screening and relaxations of candidate slabs, 3 runs (at most 112 atoms): from 34 s (1 face) to 2.2 min (12 faces) on 16 vCPUs (Intel Xeon), summing to 3.6 min.", "r²SCAN relaxation in a fixed cell, 5 runs (cell with vacuum): from 16 s (15 atoms, 81 k-points, 4 steps) to 69 s (30 atoms, 45 k-points, 5 steps) on 16 vCPUs (AMD EPYC), summing to 3.6 min.", "r²SCAN single point, 7 runs: from 20 s (10 atoms, 1,105 k-points) to 91 s (30 atoms, 91 k-points, cell with vacuum) on 16 vCPUs (AMD EPYC), summing to 5.3 min.", "r²SCAN single point, 3 runs (5 atoms): from 15 s (13×13×13 k-mesh) to 56 s (2,275 k-points) on 4 vCPUs (AMD EPYC), summing to 1.8 min.", "Together these used 3.5 vCPU-hours.", "These runs were for 5 cuts of its faces together."]}}